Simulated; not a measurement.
{"material": "amorphous Ge₃₇Si₃₁Te₃₂", "family": "selector and phase-change alloys", "design": {"base": "Si", "second": "Ge", "second_percent": 37, "third": "Te", "third_percent": 32, "fourth": null, "fourth_percent": 0}, "nominal_atomic_percent": {"Ge": 37.0, "Si": 31.0, "Te": 32.0}, "method": "One cell of this glass, which learned potentials quenched from the melt and DFT then relaxed. One cell's values scatter about the glass's. The melts were cooled under a load, which was chosen to bring six trial glasses near their measured densities. So fast a quench leaves more disorder than a real glass has, and the composition may really crystallise or unmix. VASP then calculated the cells in r²SCAN+rVV10 at one k-point, without spin. A cell counts as relaxed if no force is over 0.15 eV/Å. A learned potential proposes how the ions follow a strain or a field, and directions in which it slides are pinned. That can leave one cell's modulus a fifth too high. The moduli are Voigt's averages, an upper bound. Neighbours are counted within 0.4 Å of the sum of their covalent radii but not across four-membered rings, and their means are over the atoms. The mean bond length averages each kind of bond's median. The formation energy is from the elements' crystals and molecules, whose runs had their own cutoff and k-meshes, with no correction. The electrons' responses are plain r²SCAN's. The spectrum is of independent electrons on a finer mesh, with the empty bands raised by HSE06's shift. Tauc's line is fitted where α is 100,000 to 400,000 per cm. The index is at 1550 nm, from that spectrum alone. The index leaves out the defects' absorption, below the Tauc gap or under 0.25 eV in r²SCAN. A nearly gapless cell's index can be a fifth from the others'.", "check_against_measurements": {"summary": "Against measurements on chalcogenide films and glasses, this method's mean error, and its root-mean-square error in a change, were: density 3% low and 4% (32 cases, and 1 with no value); Young's modulus 14% low and 20% (32 cases); index 7% high and 11% (18 cases); dielectric constant κ 4% high and 24% (8 cases, and 2 with no value); Tauc gap 22% low and 29% (27 cases). Over amorphous materials of all sorts, they were 1% high and 2% for 50 bond lengths, and 1% high and 13% for 53 coordination numbers. Between like materials the Tauc gap did no better than predicting no change. There were too few cases to judge dielectric constant κ. No formation energy or thermal conductivity was compared.", "properties": {"density": {"bar": "met", "least_change_taken_as_resolved": "10%"}, "Young's modulus": {"bar": "missed, with an error in a change of 20%, against a bar of 13% and 44% for predicting no change", "least_change_taken_as_resolved": "22%"}, "refractive index": {"bar": "missed, with an error in a change of 11%, against a bar of 3.5% and 22% for predicting no change", "least_change_taken_as_resolved": "13%"}, "mean bond length": {"bar": "missed, with an error in a change of 2.7% among films, against a bar of 2% and 22% for predicting no change", "least_change_taken_as_resolved": "4%"}, "mean coordination number": {"bar": "missed, with an error in a change of 13% (15% among films), against a bar of 10% and 69% for predicting no change", "least_change_taken_as_resolved": "17%"}}, "failed": {"Tauc gap, between like materials": "an error in a change of 29%, against a bar of 9% and 24% for predicting no change"}}, "atoms_in_the_cell": {"Ge": 37, "Si": 31, "Te": 32}, "density_g_per_cm3": 4.648, "youngs_modulus_gpa": 50.669, "mean_coordination": 3.38, "mean_bond_length_angstrom": 2.529, "formation_energy_ev_per_atom": 0.108, "bulk_modulus_gpa": 33.133, "shear_modulus_gpa": 20.347, "failures": [], "structure_from_the_learned_potential": {"cubic_cell_side_angstrom": 13.991, "positions_angstrom": {"Ge": [[2.545, 10.631, 13.244], [8.151, 10.661, 6.957], [13.187, 4.818, 10.094], [8.212, 4.653, 2.787], [2.581, 0.707, 12.385], [12.352, 13.937, 0.549], [9.599, 0.542, 7.453], [10.861, 4.603, 8.598], [13.064, 11.477, 0.818], [7.043, 3.585, 6.783], [12.857, 10.011, 12.77], [10.723, 11.059, 3.942], [4.486, 3.07, 0.965], [5.76, 10.041, 11.843], [3.396, 7.886, 9.28], [4.083, 5.768, 6.047], [11.074, 8.165, 12.799], [2.69, 4.461, 1.978], [4.449, 9.134, 13.751], [13.987, 10.922, 6.574], [5.379, 11.549, 3.289], [10.742, 8.1, 1.327], [4.457, 11.078, 8.228], [8.095, 2.528, 10.22], [0.68, 7.006, 6.713], [5.796, 13.361, 0.173], [13.877, 0.803, 9.371], [9.194, 11.746, 2.076], [5.526, 10.995, 0.965], [5.538, 3.519, 12.74], [2.07, 11.138, 5.099], [0.642, 10.806, 9.021], [3.693, 0.721, 0.603], [7.868, 0.782, 0.986], [7.779, 10.076, 0.954], [6.28, 12.364, 7.197], [8.552, 7.53, 4.287]], "Si": [[1.1, 6.878, 13.088], [10.638, 6.356, 4.804], [9.471, 9.493, 5.32], [2.626, 12.111, 9.382], [1.076, 1.311, 3.23], [3.646, 9.854, 6.323], [13.441, 8.78, 5.768], [12.042, 9.895, 2.348], [13.722, 8.765, 3.469], [0.47, 5.386, 4.894], [13.827, 6.505, 2.894], [13.719, 6.951, 8.951], [3.53, 12.789, 4.145], [5.323, 9.349, 9.567], [13.034, 1.529, 4.352], [11.243, 8.192, 6.193], [3.038, 12.427, 11.678], [10.88, 4.39, 6.114], [8.395, 7.992, 1.917], [1.461, 11.477, 1.285], [1.693, 9.916, 3.048], [1.675, 6.535, 1.386], [13.052, 3.615, 5.599], [2.339, 13.544, 2.245], [11.53, 6.189, 2.568], [1.001, 9.066, 12.234], [2.632, 4.619, 4.42], [2.982, 7.69, 6.945], [11.88, 11.993, 5.962], [3.807, 5.72, 10.12], [1.156, 8.627, 9.922]], "Te": [[12.729, 6.007, 12.95], [11.219, 0.546, 2.934], [7.507, 13.144, 3.528], [12.647, 0.328, 6.52], [4.167, 4.141, 8.158], [2.595, 2.189, 5.069], [11.261, 7.758, 8.714], [6.544, 5.788, 5.081], [0.216, 3.276, 7.943], [8.284, 9.703, 12.382], [5.602, 12.725, 11.549], [10.625, 1.899, 9.591], [8.083, 2.9, 12.924], [6.347, 2.644, 2.689], [2.401, 0.393, 8.443], [3.34, 7.996, 2.668], [5.734, 9.554, 4.914], [0.227, 1.606, 11.954], [4.321, 2.066, 10.926], [4.984, 0.159, 5.722], [10.631, 4.074, 1.585], [9.208, 2.654, 5.382], [7.495, 8.599, 8.491], [10.393, 11.708, 8.057], [6.991, 6.212, 0.948], [12.908, 11.781, 10.762], [1.878, 4.908, 11.575], [5.696, 5.949, 11.741], [9.952, 12.955, 13.828], [8.205, 4.954, 8.897], [7.083, 0.488, 8.563], [0.549, 3.051, 1.487]]}}, "structure_relaxed_by_dft": {"cubic_cell_side_angstrom": 13.976, "positions_angstrom": {"Ge": [[2.531, 10.651, 13.188], [8.12, 10.667, 6.973], [13.235, 4.864, 10.157], [8.19, 4.569, 2.729], [2.574, 0.736, 12.324], [12.346, 13.825, 0.501], [9.612, 0.512, 7.454], [10.879, 4.496, 8.589], [13.017, 11.379, 0.804], [7.044, 3.413, 6.798], [12.708, 9.959, 12.705], [10.678, 10.978, 3.932], [4.474, 3.06, 0.914], [5.71, 9.999, 11.858], [3.39, 7.946, 9.287], [4.161, 5.811, 6.065], [10.955, 8.031, 12.691], [2.733, 4.48, 1.945], [4.391, 9.114, 13.775], [13.974, 10.881, 6.546], [5.352, 11.562, 3.295], [10.698, 8.026, 1.278], [4.478, 11.136, 8.172], [7.986, 2.52, 10.277], [0.714, 6.973, 6.715], [5.783, 13.373, 0.174], [13.795, 0.785, 9.41], [9.127, 11.727, 2.136], [5.475, 11.014, 0.967], [5.577, 3.556, 12.683], [2.058, 11.157, 5.089], [0.642, 10.833, 8.977], [3.685, 0.73, 0.557], [7.86, 0.784, 0.958], [7.712, 10.044, 1.034], [6.237, 12.415, 6.988], [8.556, 7.456, 4.334]], "Si": [[1.106, 6.924, 13.095], [10.672, 6.336, 4.822], [9.439, 9.447, 5.364], [2.628, 12.137, 9.314], [1.084, 1.316, 3.192], [3.666, 9.873, 6.3], [13.452, 8.738, 5.739], [11.997, 9.803, 2.348], [13.729, 8.731, 3.445], [0.562, 5.372, 4.876], [13.877, 6.476, 2.88], [13.73, 6.993, 8.971], [3.499, 12.821, 4.115], [5.312, 9.4, 9.558], [13.041, 1.494, 4.34], [11.258, 8.183, 6.196], [3.01, 12.436, 11.612], [10.952, 4.349, 6.088], [8.364, 7.949, 1.973], [1.443, 11.465, 1.256], [1.704, 9.914, 3.041], [1.728, 6.577, 1.386], [13.115, 3.598, 5.527], [2.324, 13.532, 2.194], [11.575, 6.163, 2.583], [0.937, 9.115, 12.234], [2.74, 4.654, 4.397], [2.995, 7.716, 6.936], [11.851, 11.925, 5.953], [3.81, 5.779, 10.155], [1.152, 8.675, 9.927]], "Te": [[12.74, 5.951, 12.972], [11.227, 0.548, 2.862], [7.466, 13.182, 3.545], [12.608, 0.287, 6.495], [4.197, 4.196, 8.187], [2.479, 2.23, 5.136], [11.275, 7.862, 8.742], [6.61, 5.649, 5.002], [0.099, 3.278, 7.969], [8.241, 9.64, 12.449], [5.594, 12.697, 11.545], [10.587, 1.915, 9.586], [8.143, 2.994, 12.981], [6.299, 2.616, 2.682], [2.365, 0.466, 8.447], [3.372, 7.997, 2.747], [5.716, 9.496, 4.842], [0.169, 1.63, 12.014], [4.383, 2.068, 10.856], [4.878, 0.335, 5.611], [10.71, 3.967, 1.672], [9.269, 2.59, 5.399], [7.46, 8.576, 8.476], [10.395, 11.661, 8.115], [6.956, 6.157, 0.971], [13.025, 11.891, 10.801], [1.906, 4.941, 11.626], [5.702, 6.046, 11.78], [9.9, 12.88, 13.832], [8.199, 4.9, 8.793], [7.071, 0.419, 8.501], [0.503, 3.146, 1.558]]}}, "run_times": ["melt and quench on a learned NEP in LAMMPS, and an anneal on PET-MAD-S 1.6, 6 runs (100 atoms): 1,221 to 1,277 s each on 4 vCPUs (AMD EPYC).", "r²SCAN+rVV10 relaxation in VASP, 6 runs (100 atoms): 462 to 1,424 s each on 16 vCPUs (AMD EPYC, Intel Xeon).", "r²SCAN response to a field in VASP, 4 runs (100 atoms): 1,829 to 3,681 s each on 16 vCPUs (AMD EPYC).", "r²SCAN+rVV10 force constants in VASP, 3 runs (100 atoms): 563 to 1,278 s each on 16 vCPUs (AMD EPYC).", "r²SCAN+rVV10 elastic constants in VASP, 6 runs (100 atoms): 828 to 1,307 s each on 16 vCPUs (AMD EPYC).", "HSE06 levels in VASP, 4 runs (100 atoms): 102 to 138 s each on 16 vCPUs (AMD EPYC, Intel Xeon).", "r²SCAN optical spectrum in VASP, 4 runs (100 atoms): 362 to 470 s each on 16 vCPUs (AMD EPYC, Intel Xeon).", "r²SCAN+rVV10 force constants in VASP, with no result: 352 s on 16 vCPUs (AMD EPYC)."]}